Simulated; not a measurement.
{"formula": "Sr2RhSbO6", "space_group": "P2_1/c", "property": "band gap", "method": {"name": "HSE06, without phonons or spin–orbit coupling, but for the values that name the coupling", "program": "dft"}, "notes": ["The change that spin–orbit coupling makes to the gap is from HSE06 made self-consistent with it.", "Coordinates of k are in the reciprocal axes of the conventional cell."], "structure": {"cell": {"a": 5.649, "b": 5.61, "c": 9.743, "beta": 125.35}, "sites": [["Sr", "4e", 0.2438, 0.0292, 0.7491], ["Rh", "2a", 0, 0, 0], ["Sb", "2d", 0.5, 0, 0.5], ["O", "4e", 0.1867, 0.2125, 0.464], ["O", "4e", 0.253, 0.7211, 0.464], ["O", "4e", 0.3238, 0.0086, 0.255]], "relaxed_in": "r²SCAN", "starting_structure": "a calculated one from the Alexandria database"}, "values": {"band_gap_eV": 2.03, "gap_type": "direct", "valence_top_at": "zone-boundary point k = (0.5, 0.5, −0.5)", "conduction_bottom_at": "zone-boundary point k = (0.5, 0.5, −0.5)", "least_direct_gap_eV": 2.03, "band_gap_with_spin_orbit_eV": 2.0, "least_direct_gap_with_spin_orbit_eV": 2.0}, "ground_state": {"method": "r²SCAN", "program": "dft", "energy_above_hull_meV_per_atom": 19, "band_gap_eV": 0.83, "band_gap_with_spin_orbit_eV": 0.79, "magnetic_order": "none"}, "notes_on_the_results": {"notes": ["The conduction bands are as low at Γ, to within 0.01 eV."], "on_the_method": {"known_error": "In our tests on 13 compounds of Ru, Rh or Os without moments, to which it gave under 2.3 eV, HSE06's gap was always wider than the measured one, by 0.35 eV on average."}}, "run_times": {"this_property": ["HSE06 single point with band energies, 2 runs (20 atoms): 21 s (18 k-points, bands at 1 k-point) and 65 s (75 k-points, bands at 7 k-points) on 16 vCPUs (AMD EPYC).", "HSE06+SOC single point with band energies (20 atoms, 18 k-points, bands at 1 k-point): 1.9 min on 32 vCPUs (AMD EPYC).", "Together these used 84 vCPU-minutes."]}}